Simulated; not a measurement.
{"material": "amorphous HfSrO₃ on GaN", "family": "amorphous insulators on GaN and silicon carbide", "design": {"channel": "GaN", "host": "Sr", "guest": "Hf", "share": 0.5, "nitrogen": 0}, "what": "one periodic stack of amorphous HfSrO₃ and GaN(0001), with two interfaces", "formula": "Ga120Hf21Sr21H18N120O72", "method": "Quenched from the melt with the learned potential PET-MAD, and partly relaxed in r²SCAN with the channel's inner planes held. The barriers use this stack's line-up, HSE06 edges for the channel, and dielectric-dependent PBE0 edges for the vibrating glass. The channel is two mirrored halves, whose backs are capped with hydrogen and face each other across a gap.", "check_against_measurements": {"summary": "Barriers for holes were compared with 18 photoemission values from three groups, mostly of simple oxides on GaN. A change of insulator within one group's values was 0.63 eV off, against 1.03 eV for predicting no change, but among the metal oxides alone it was hardly better than predicting no change. Barriers for electrons failed the same check (1.6 eV off, no better than no change), and oxynitrides, the interface's own dipole and the other properties are unchecked.", "properties": {"barrier for holes": {"bar": "missed, with an error in a change of 0.63 eV, where 0.5 was allowed and predicting no change gives 1.03", "least_change_taken_as_resolved": "0.65 eV"}}, "failed": {"barrier for electrons": "an error in a change of 1.63 eV, against a bar of 0.50 and 1.60 for predicting no change"}}, "known_limit": "Against 12 measured cases on GaN and SiC, ten of this method's conduction edges were within about 0.8 eV, as often high as low. MgO's was about 3 eV too low, and that of an oxide of Al and Ti 1.5 eV too high. So a change in the barrier for electrons between insulators was no better than predicting none.", "caveats": ["By our own rule, a cell is partly crystallised if its cations' strongest Bragg peak is over half a perfect crystal's. Glassy ones have 0.15 to 0.4 of it, and some lie between.", "The hybrid's gaps of these glasses can miss those of real films by about 2 eV either way. Silica's is 9.9 eV against a measured 8.9 (Afanas'ev and Stesmans, 2000), and MgO's barriers on GaN are 2.3 eV for holes and 0.1 for electrons, against a measured 1.2 and 2.8 (Supardan and colleagues, 2019)."], "against_photoemission": "This very pair wasn't compared. In the check's HfO₂ on GaN, the barrier for holes is 0.31 eV above the median of 2 series of measurements (whose values span 1.3 eV). This design may miss by another amount.", "quench_ps": 13.8, "partly_crystallised": false, "strongest_bragg_peak_of_the_cations": 0.412, "barriers_ev": {"electrons": 1.542, "holes": 0.942}, "r2scan_gap_at_one_k_point_ev": 2.13, "largest_force_left_ev_angstrom": 0.117, "structure_from_learned_potential": {"lattice_angstrom": [[9.567, 5.524, 0.0], [-9.567, 5.524, 0.0], [0.0, 0.0, 48.463]], "sites_fractional": [["Ga", 0.0002, 0.5013, 0.5799], ["Ga", 0.1622, 0.8331, 0.5804], ["Ga", 0.9945, 0.9975, 0.5785], ["Ga", 0.1669, 0.3336, 0.5807], ["Ga", 0.3334, 0.6698, 0.5787], ["Ga", 0.3351, 0.1675, 0.581], ["Ga", 0.5047, 0.5021, 0.5781], ["Ga", 0.6655, 0.8369, 0.5784], ["Ga", 0.4978, 0.0018, 0.5797], ["Ga", 0.6687, 0.3352, 0.5686], ["Ga", 0.8324, 0.6708, 0.5784], ["Ga", 0.8359, 0.1683, 0.5787], ["N", 0.1656, 0.6676, 0.5662], ["N", 0.3308, 0.9993, 0.5665], ["N", 0.1666, 0.1672, 0.5672], ["N", 0.3341, 0.5003, 0.5663], ["N", 0.4987, 0.8364, 0.5656], ["N", 0.4997, 0.3336, 0.5647], ["N", 0.6663, 0.67, 0.5651], ["N", 0.8317, 0.0021, 0.5646], ["N", 0.6666, 0.1664, 0.5649], ["N", 0.8352, 0.5043, 0.5649], ["N", 0.9993, 0.8335, 0.5649], ["N", 0.0025, 0.3363, 0.5663], ["Ga", 0.1669, 0.6675, 0.5259], ["Ga", 0.3326, 0.9995, 0.5262], ["Ga", 0.1665, 0.1668, 0.5263], ["Ga", 0.3326, 0.4999, 0.5258], ["Ga", 0.4998, 0.8335, 0.5255], ["Ga", 0.4968, 0.3329, 0.5241], ["Ga", 0.6668, 0.6675, 0.5252], ["Ga", 0.8334, 0.9999, 0.525], ["Ga", 0.6665, 0.1634, 0.5242], ["Ga", 0.8368, 0.5036, 0.5241], ["Ga", 0.0008, 0.8339, 0.5253], ["Ga", 0.001, 0.3339, 0.5259], ["N", 0.0, 0.5, 0.5122], ["N", 0.1667, 0.8333, 0.5122], ["N", 0.0, 0.0, 0.5122], ["N", 0.1667, 0.3333, 0.5122], ["N", 0.3333, 0.6667, 0.5122], ["N", 0.3333, 0.1667, 0.5122], ["N", 0.5, 0.5, 0.5122], ["N", 0.6667, 0.8333, 0.5122], ["N", 0.5, 0.0, 0.5122], ["N", 0.6667, 0.3333, 0.5122], ["N", 0.8333, 0.6667, 0.5122], ["N", 0.8333, 0.1667, 0.5122], ["Ga", 0.0, 0.5, 0.4718], ["Ga", 0.1667, 0.8333, 0.4718], ["Ga", 0.0, 0.0, 0.4718], ["Ga", 0.1667, 0.3333, 0.4718], ["Ga", 0.3333, 0.6667, 0.4718], ["Ga", 0.3333, 0.1667, 0.4718], ["Ga", 0.5, 0.5, 0.4718], ["Ga", 0.6667, 0.8333, 0.4718], ["Ga", 0.5, 0.0, 0.4718], ["Ga", 0.6667, 0.3333, 0.4718], ["Ga", 0.8333, 0.6667, 0.4718], ["Ga", 0.8333, 0.1667, 0.4718], ["N", 0.1667, 0.6667, 0.4586], ["N", 0.3333, 1.0, 0.4586], ["N", 0.1667, 0.1667, 0.4586], ["N", 0.3333, 0.5, 0.4586], ["N", 0.5, 0.8333, 0.4586], ["N", 0.5, 0.3333, 0.4586], ["N", 0.6667, 0.6667, 0.4586], ["N", 0.8333, 1.0, 0.4586], ["N", 0.6667, 0.1667, 0.4586], ["N", 0.8333, 0.5, 0.4586], ["N", 0.0, 0.8333, 0.4586], ["N", 1.0, 0.3333, 0.4586], ["Ga", 0.1667, 0.6667, 0.4182], ["Ga", 0.3333, 1.0, 0.4182], ["Ga", 0.1667, 0.1667, 0.4182], ["Ga", 0.3333, 0.5, 0.4182], ["Ga", 0.5, 0.8333, 0.4182], ["Ga", 0.5, 0.3333, 0.4182], ["Ga", 0.6667, 0.6667, 0.4182], ["Ga", 0.8333, 1.0, 0.4182], ["Ga", 0.6667, 0.1667, 0.4182], ["Ga", 0.8333, 0.5, 0.4182], ["Ga", 0.0, 0.8333, 0.4182], ["Ga", 1.0, 0.3333, 0.4182], ["N", 0.0, 0.5, 0.405], ["N", 0.1667, 0.8333, 0.405], ["N", 0.0, 0.0, 0.405], ["N", 0.1667, 0.3333, 0.405], ["N", 0.3333, 0.6667, 0.405], ["N", 0.3333, 0.1667, 0.405], ["N", 0.5, 0.5, 0.405], ["N", 0.6667, 0.8333, 0.405], ["N", 0.5, 0.0, 0.405], ["N", 0.6667, 0.3333, 0.405], ["N", 0.8333, 0.6667, 0.405], ["N", 0.8333, 0.1667, 0.405], ["Ga", 0.0, 0.5, 0.3646], ["Ga", 0.1667, 0.8333, 0.3646], ["Ga", 0.0, 0.0, 0.3646], ["Ga", 0.1667, 0.3333, 0.3646], ["Ga", 0.3333, 0.6667, 0.3646], ["Ga", 0.3333, 0.1667, 0.3646], ["Ga", 0.5, 0.5, 0.3646], ["Ga", 0.6667, 0.8333, 0.3646], ["Ga", 0.5, 0.0, 0.3646], ["Ga", 0.6667, 0.3333, 0.3646], ["Ga", 0.8333, 0.6667, 0.3646], ["Ga", 0.8333, 0.1667, 0.3646], ["N", 0.1667, 0.6667, 0.3514], ["N", 0.3333, 1.0, 0.3514], ["N", 0.1667, 0.1667, 0.3514], ["N", 0.3333, 0.5, 0.3514], ["N", 0.5, 0.8333, 0.3514], ["N", 0.5, 0.3333, 0.3514], ["N", 0.6667, 0.6667, 0.3514], ["N", 0.8333, 1.0, 0.3514], ["N", 0.6667, 0.1667, 0.3514], ["N", 0.8333, 0.5, 0.3514], ["N", 0.0, 0.8333, 0.3514], ["N", 1.0, 0.3333, 0.3514], ["H", 0.3333, 1.0, 0.3303], ["H", 0.1667, 0.1667, 0.3303], ["H", 0.3333, 0.5, 0.3303], ["H", 0.5, 0.8333, 0.3303], ["H", 0.6667, 0.6667, 0.3303], ["H", 0.6667, 0.1667, 0.3303], ["H", 0.8333, 0.5, 0.3303], ["H", 0.0, 0.8333, 0.3303], ["H", 1.0, 0.3333, 0.3303], ["Ga", 0.9955, 0.5001, 0.0078], ["Ga", 0.1646, 0.8369, 0.998], ["Ga", 0.9923, 0.996, 0.9985], ["Ga", 0.1626, 0.3305, 0.9984], ["Ga", 0.3223, 0.6592, 0.996], ["Ga", 0.329, 0.1656, 0.0048], ["Ga", 0.4983, 0.4948, 0.9986], ["Ga", 0.6553, 0.8263, 0.9996], ["Ga", 0.4943, 0.9991, 0.9994], ["Ga", 0.6627, 0.3276, 0.0043], ["Ga", 0.8292, 0.6624, 0.9992], ["Ga", 0.8262, 0.1624, 0.0001], ["N", 0.1625, 0.6688, 0.0129], ["N", 0.3292, 0.9966, 0.0142], ["N", 0.1564, 0.1633, 0.0136], ["N", 0.3309, 0.4971, 0.0116], ["N", 0.4884, 0.8276, 0.0118], ["N", 0.4985, 0.3338, 0.0152], ["N", 0.6622, 0.6629, 0.0123], ["N", 0.8249, 0.9949, 0.013], ["N", 0.6615, 0.1589, 0.0147], ["N", 0.8298, 0.4995, 0.0155], ["N", 0.9956, 0.8304, 0.0121], ["N", 0.9963, 0.3313, 0.0124], ["Ga", 0.1693, 0.6699, 0.0537], ["Ga", 0.3332, 0.9987, 0.054], ["Ga", 0.164, 0.1659, 0.0537], ["Ga", 0.3336, 0.5002, 0.0524], ["Ga", 0.4984, 0.8325, 0.0526], ["Ga", 0.4998, 0.3346, 0.0547], ["Ga", 0.6659, 0.6661, 0.053], ["Ga", 0.8323, 0.9986, 0.0531], ["Ga", 0.6658, 0.1644, 0.0543], ["Ga", 0.8321, 0.5009, 0.0553], ["Ga", 1.0, 0.8333, 0.0527], ["Ga", 0.9999, 0.3311, 0.0541], ["N", 0.0, 0.5, 0.0668], ["N", 0.1667, 0.8333, 0.0668], ["N", 0.0, 0.0, 0.0668], ["N", 0.1667, 0.3333, 0.0668], ["N", 0.3333, 0.6667, 0.0668], ["N", 0.3333, 0.1667, 0.0668], ["N", 0.5, 0.5, 0.0668], ["N", 0.6667, 0.8333, 0.0668], ["N", 0.5, 0.0, 0.0668], ["N", 0.6667, 0.3333, 0.0668], ["N", 0.8333, 0.6667, 0.0668], ["N", 0.8333, 0.1667, 0.0668], ["Ga", 0.0, 0.5, 0.1072], ["Ga", 0.1667, 0.8333, 0.1072], ["Ga", 0.0, 0.0, 0.1072], ["Ga", 0.1667, 0.3333, 0.1072], ["Ga", 0.3333, 0.6667, 0.1072], ["Ga", 0.3333, 0.1667, 0.1072], ["Ga", 0.5, 0.5, 0.1072], ["Ga", 0.6667, 0.8333, 0.1072], ["Ga", 0.5, 0.0, 0.1072], ["Ga", 0.6667, 0.3333, 0.1072], ["Ga", 0.8333, 0.6667, 0.1072], ["Ga", 0.8333, 0.1667, 0.1072], ["N", 0.1667, 0.6667, 0.1204], ["N", 0.3333, 1.0, 0.1204], ["N", 0.1667, 0.1667, 0.1204], ["N", 0.3333, 0.5, 0.1204], ["N", 0.5, 0.8333, 0.1204], ["N", 0.5, 0.3333, 0.1204], ["N", 0.6667, 0.6667, 0.1204], ["N", 0.8333, 1.0, 0.1204], ["N", 0.6667, 0.1667, 0.1204], ["N", 0.8333, 0.5, 0.1204], ["N", 0.0, 0.8333, 0.1204], ["N", 1.0, 0.3333, 0.1204], ["Ga", 0.1667, 0.6667, 0.1608], ["Ga", 0.3333, 1.0, 0.1608], ["Ga", 0.1667, 0.1667, 0.1608], ["Ga", 0.3333, 0.5, 0.1608], ["Ga", 0.5, 0.8333, 0.1608], ["Ga", 0.5, 0.3333, 0.1608], ["Ga", 0.6667, 0.6667, 0.1608], ["Ga", 0.8333, 1.0, 0.1608], ["Ga", 0.6667, 0.1667, 0.1608], ["Ga", 0.8333, 0.5, 0.1608], ["Ga", 0.0, 0.8333, 0.1608], ["Ga", 1.0, 0.3333, 0.1608], ["N", 0.0, 0.5, 0.174], ["N", 0.1667, 0.8333, 0.174], ["N", 0.0, 0.0, 0.174], ["N", 0.1667, 0.3333, 0.174], ["N", 0.3333, 0.6667, 0.174], ["N", 0.3333, 0.1667, 0.174], ["N", 0.5, 0.5, 0.174], ["N", 0.6667, 0.8333, 0.174], ["N", 0.5, 0.0, 0.174], ["N", 0.6667, 0.3333, 0.174], ["N", 0.8333, 0.6667, 0.174], ["N", 0.8333, 0.1667, 0.174], ["Ga", 0.0, 0.5, 0.2144], ["Ga", 0.1667, 0.8333, 0.2144], ["Ga", 0.0, 0.0, 0.2144], ["Ga", 0.1667, 0.3333, 0.2144], ["Ga", 0.3333, 0.6667, 0.2144], ["Ga", 0.3333, 0.1667, 0.2144], ["Ga", 0.5, 0.5, 0.2144], ["Ga", 0.6667, 0.8333, 0.2144], ["Ga", 0.5, 0.0, 0.2144], ["Ga", 0.6667, 0.3333, 0.2144], ["Ga", 0.8333, 0.6667, 0.2144], ["Ga", 0.8333, 0.1667, 0.2144], ["N", 0.1667, 0.6667, 0.2276], ["N", 0.3333, 1.0, 0.2276], ["N", 0.1667, 0.1667, 0.2276], ["N", 0.3333, 0.5, 0.2276], ["N", 0.5, 0.8333, 0.2276], ["N", 0.5, 0.3333, 0.2276], ["N", 0.6667, 0.6667, 0.2276], ["N", 0.8333, 1.0, 0.2276], ["N", 0.6667, 0.1667, 0.2276], ["N", 0.8333, 0.5, 0.2276], ["N", 0.0, 0.8333, 0.2276], ["N", 1.0, 0.3333, 0.2276], ["H", 0.3333, 1.0, 0.2486], ["H", 0.1667, 0.1667, 0.2486], ["H", 0.3333, 0.5, 0.2486], ["H", 0.5, 0.8333, 0.2486], ["H", 0.6667, 0.6667, 0.2486], ["H", 0.6667, 0.1667, 0.2486], ["H", 0.8333, 0.5, 0.2486], ["H", 0.0, 0.8333, 0.2486], ["H", 1.0, 0.3333, 0.2486], ["O", 0.2766, 0.6368, 0.9601], ["O", 0.5908, 0.7535, 0.8337], ["Sr", 0.0882, 0.7338, 0.7968], ["Hf", 0.8142, 0.8224, 0.6396], ["O", 0.4698, 0.4541, 0.8534], ["O", 0.3475, 0.6692, 0.7755], ["Sr", 0.1753, 0.4263, 0.7765], ["Sr", 0.309, 0.2789, 0.6965], ["Hf", 0.7874, 0.4079, 0.8028], ["Hf", 0.3605, 0.5143, 0.6331], ["Hf", 0.6717, 0.4592, 0.9398], ["O", 0.5212, 0.2433, 0.9259], ["Sr", 0.9779, 0.2853, 0.8325], ["O", 0.364, 0.1813, 0.6177], ["O", 0.2387, 0.4983, 0.8323], ["O", 0.3316, 0.1781, 0.9677], ["O", 0.8322, 0.8905, 0.9083], ["O", 0.8249, 0.6039, 0.7988], ["O", 0.1626, 0.3286, 0.9599], ["O", 0.6956, 0.3287, 0.9681], ["O", 0.3605, 0.4048, 0.9058], ["Hf", 0.6747, 0.1848, 0.9377], ["O", 0.2134, 0.234, 0.8558], ["O", 0.2027, 0.2248, 0.7994], ["Hf", 0.6759, 0.0208, 0.6401], ["Hf", 0.7183, 0.5571, 0.6928], ["Hf", 0.7738, 0.798, 0.7373], ["O", 0.6324, 0.8177, 0.9612], ["O", 0.974, 0.1813, 0.7691], ["O", 0.5448, 0.002, 0.7543], ["O", 0.5072, 0.4926, 0.616], ["O", 0.5373, 0.8565, 0.6653], ["O", 0.5026, 0.4629, 0.9599], ["Hf", 0.4012, 0.3418, 0.8195], ["Sr", 0.0776, 0.4827, 0.9292], ["Hf", 0.3766, 0.8131, 0.7494], ["O", 0.1818, 0.3542, 0.6196], ["O", 0.8294, 0.9956, 0.6621], ["O", 0.0874, 0.8622, 0.842], ["Sr", 0.5594, 0.1302, 0.7053], ["Sr", 0.0198, 0.1096, 0.8886], ["Hf", 0.5223, 0.7155, 0.6921], ["O", 0.4273, 0.4992, 0.7944], ["O", 0.8038, 0.3702, 0.9206], ["O", 0.9891, 0.4663, 0.7952], ["O", 0.8164, 0.1529, 0.9618], ["O", 0.8063, 0.16, 0.7228], ["O", 0.8252, 0.6727, 0.6162], ["Sr", 0.1069, 0.8281, 0.706], ["Sr", 0.5158, 0.4273, 0.7561], ["O", 0.5196, 0.0187, 0.6174], ["O", 0.1107, 0.668, 0.6701], ["Sr", 0.6115, 0.6851, 0.8816], ["O", 0.6674, 0.6764, 0.6696], ["O", 0.5707, 0.3688, 0.705], ["O", 0.9509, 0.0413, 0.8393], ["O", 0.1414, 0.8196, 0.6182], ["Sr", 0.2402, 0.7937, 0.869], ["Sr", 0.9737, 0.7898, 0.9286], ["O", 0.3584, 0.9621, 0.9048], ["Hf", 0.898, 0.0753, 0.6997], ["O", 0.2139, 0.8322, 0.7513], ["O", 0.716, 0.5658, 0.9054], ["O", 0.316, 0.0519, 0.6836], ["Sr", 0.4931, 0.0674, 0.8065], ["Sr", 0.8091, 0.8113, 0.8142], ["Hf", 0.2754, 0.447, 0.8721], ["O", 0.9663, 0.9714, 0.6154], ["O", 0.5579, 0.3272, 0.7979], ["O", 0.8167, 0.6228, 0.9622], ["O", 0.5906, 0.6273, 0.7252], ["Sr", 0.8586, 0.5026, 0.8791], ["Sr", 0.9811, 0.3396, 0.6498], ["Sr", 0.5914, 0.2906, 0.6378], ["O", 0.3419, 0.6663, 0.6169], ["O", 0.3678, 0.6483, 0.8849], ["O", 0.8007, 0.5002, 0.6634], ["Hf", 0.3111, 0.3105, 0.9419], ["O", 0.9574, 0.9774, 0.9614], ["O", 0.6722, 0.8497, 0.6163], ["O", 0.8543, 0.6783, 0.7221], ["O", 0.9732, 0.9847, 0.728], ["O", 0.7474, 0.8924, 0.7703], ["O", 0.2678, 0.2535, 0.7441], ["O", 0.9648, 0.8168, 0.6634], ["O", 0.3531, 0.8166, 0.8209], ["Hf", 0.3291, 0.0365, 0.9395], ["O", 0.3781, 0.5248, 0.6737], ["O", 0.6938, 0.1732, 0.6646], ["O", 0.9751, 0.5028, 0.617], ["O", 0.0602, 0.9507, 0.7896], ["O", 0.6771, 0.0281, 0.9174], ["Hf", 0.408, 0.6694, 0.8164], ["O", 0.221, 0.1225, 0.9187], ["Sr", 0.4357, 0.8042, 0.9292], ["Hf", 0.7914, 0.9665, 0.9418], ["Hf", 0.1322, 0.0503, 0.8291], ["O", 0.3817, 0.7448, 0.7129], ["O", 0.0725, 0.2198, 0.6839], ["Hf", 0.1016, 0.1082, 0.764], ["Sr", 0.1625, 0.049, 0.644], ["O", 0.7376, 0.1995, 0.7892], ["O", 0.0625, 0.6582, 0.9021], ["O", 0.3521, 0.1337, 0.8317], ["O", 0.8271, 0.1723, 0.6159], ["O", 0.182, 0.8702, 0.9603], ["O", 0.7918, 0.3517, 0.8402], ["Hf", 0.7618, 0.0851, 0.7614], ["Hf", 0.9798, 0.6549, 0.6419], ["O", 0.7081, 0.8845, 0.7111], ["Sr", 0.3264, 0.8414, 0.649], ["Sr", 0.4082, 0.223, 0.8812], ["O", 0.0748, 0.3566, 0.884], ["O", 0.4924, 0.0241, 0.9609]]}, "structure_after_r2scan": {"lattice_angstrom": [[9.567, 5.524, 0.0], [-9.567, 5.524, 0.0], [0.0, 0.0, 48.463]], "sites_fractional": [["Ga", 0.0043, 0.5028, 0.5798], ["Ga", 0.1656, 0.8346, 0.5804], ["Ga", 0.9976, 0.9985, 0.5784], ["Ga", 0.1693, 0.3351, 0.5809], ["Ga", 0.3363, 0.6718, 0.5788], ["Ga", 0.3372, 0.1686, 0.5812], ["Ga", 0.5065, 0.5031, 0.5783], ["Ga", 0.6685, 0.8374, 0.5786], ["Ga", 0.5019, 0.0036, 0.5801], ["Ga", 0.6709, 0.3362, 0.569], ["Ga", 0.8357, 0.6718, 0.5784], ["Ga", 0.8394, 0.1694, 0.5786], ["N", 0.1689, 0.6694, 0.566], ["N", 0.3347, 0.0012, 0.5666], ["N", 0.1691, 0.1688, 0.5671], ["N", 0.3364, 0.5019, 0.5663], ["N", 0.5022, 0.838, 0.5657], ["N", 0.5019, 0.335, 0.5649], ["N", 0.669, 0.6703, 0.5653], ["N", 0.8341, 0.0025, 0.5646], ["N", 0.67, 0.1679, 0.565], ["N", 0.8381, 0.505, 0.5651], ["N", 0.0022, 0.8344, 0.5648], ["N", 0.0054, 0.3375, 0.5661], ["Ga", 0.1673, 0.6678, 0.5259], ["Ga", 0.333, 0.9997, 0.5264], ["Ga", 0.1669, 0.1672, 0.5264], ["Ga", 0.3328, 0.5001, 0.526], ["Ga", 0.5002, 0.8337, 0.5257], ["Ga", 0.4971, 0.3331, 0.5244], ["Ga", 0.6672, 0.6677, 0.5254], ["Ga", 0.8336, 1.0, 0.5252], ["Ga", 0.6667, 0.1635, 0.5244], ["Ga", 0.837, 0.5038, 0.5244], ["Ga", 0.0011, 0.8341, 0.5253], ["Ga", 0.0015, 0.3341, 0.5259], ["N", 0.0, 0.5, 0.5122], ["N", 0.1667, 0.8333, 0.5122], ["N", 0.0, 0.0, 0.5122], ["N", 0.1667, 0.3333, 0.5122], ["N", 0.3333, 0.6667, 0.5122], ["N", 0.3333, 0.1667, 0.5122], ["N", 0.5, 0.5, 0.5122], ["N", 0.6667, 0.8333, 0.5122], ["N", 0.5, 0.0, 0.5122], ["N", 0.6667, 0.3333, 0.5122], ["N", 0.8333, 0.6667, 0.5122], ["N", 0.8333, 0.1667, 0.5122], ["Ga", 0.0, 0.5, 0.4718], ["Ga", 0.1667, 0.8333, 0.4718], ["Ga", 0.0, 0.0, 0.4718], ["Ga", 0.1667, 0.3333, 0.4718], ["Ga", 0.3333, 0.6667, 0.4718], ["Ga", 0.3333, 0.1667, 0.4718], ["Ga", 0.5, 0.5, 0.4718], ["Ga", 0.6667, 0.8333, 0.4718], ["Ga", 0.5, 0.0, 0.4718], ["Ga", 0.6667, 0.3333, 0.4718], ["Ga", 0.8333, 0.6667, 0.4718], ["Ga", 0.8333, 0.1667, 0.4718], ["N", 0.1667, 0.6667, 0.4586], ["N", 0.3333, 1.0, 0.4586], ["N", 0.1667, 0.1667, 0.4586], ["N", 0.3333, 0.5, 0.4586], ["N", 0.5, 0.8333, 0.4586], ["N", 0.5, 0.3333, 0.4586], ["N", 0.6667, 0.6667, 0.4586], ["N", 0.8333, 1.0, 0.4586], ["N", 0.6667, 0.1667, 0.4586], ["N", 0.8333, 0.5, 0.4586], ["N", 0.0, 0.8333, 0.4586], ["N", 1.0, 0.3333, 0.4586], ["Ga", 0.1667, 0.6667, 0.4182], ["Ga", 0.3333, 1.0, 0.4182], ["Ga", 0.1667, 0.1667, 0.4182], ["Ga", 0.3333, 0.5, 0.4182], ["Ga", 0.5, 0.8333, 0.4182], ["Ga", 0.5, 0.3333, 0.4182], ["Ga", 0.6667, 0.6667, 0.4182], ["Ga", 0.8333, 1.0, 0.4182], ["Ga", 0.6667, 0.1667, 0.4182], ["Ga", 0.8333, 0.5, 0.4182], ["Ga", 0.0, 0.8333, 0.4182], ["Ga", 1.0, 0.3333, 0.4182], ["N", 0.0, 0.5, 0.405], ["N", 0.1667, 0.8333, 0.405], ["N", 0.0, 0.0, 0.405], ["N", 0.1667, 0.3333, 0.405], ["N", 0.3333, 0.6667, 0.405], ["N", 0.3333, 0.1667, 0.405], ["N", 0.5, 0.5, 0.405], ["N", 0.6667, 0.8333, 0.405], ["N", 0.5, 0.0, 0.405], ["N", 0.6667, 0.3333, 0.405], ["N", 0.8333, 0.6667, 0.405], ["N", 0.8333, 0.1667, 0.405], ["Ga", 0.0, 0.5, 0.3646], ["Ga", 0.1667, 0.8333, 0.3646], ["Ga", 0.0, 0.0, 0.3646], ["Ga", 0.1667, 0.3333, 0.3646], ["Ga", 0.3333, 0.6667, 0.3646], ["Ga", 0.3333, 0.1667, 0.3646], ["Ga", 0.5, 0.5, 0.3646], ["Ga", 0.6667, 0.8333, 0.3646], ["Ga", 0.5, 0.0, 0.3646], ["Ga", 0.6667, 0.3333, 0.3646], ["Ga", 0.8333, 0.6667, 0.3646], ["Ga", 0.8333, 0.1667, 0.3646], ["N", 0.1667, 0.6667, 0.3514], ["N", 0.3333, 1.0, 0.3514], ["N", 0.1667, 0.1667, 0.3514], ["N", 0.3333, 0.5, 0.3514], ["N", 0.5, 0.8333, 0.3514], ["N", 0.5, 0.3333, 0.3514], ["N", 0.6667, 0.6667, 0.3514], ["N", 0.8333, 1.0, 0.3514], ["N", 0.6667, 0.1667, 0.3514], ["N", 0.8333, 0.5, 0.3514], ["N", 0.0, 0.8333, 0.3514], ["N", 1.0, 0.3333, 0.3514], ["H", 0.3333, 1.0, 0.3303], ["H", 0.1667, 0.1667, 0.3303], ["H", 0.3333, 0.5, 0.3303], ["H", 0.5, 0.8333, 0.3303], ["H", 0.6667, 0.6667, 0.3303], ["H", 0.6667, 0.1667, 0.3303], ["H", 0.8333, 0.5, 0.3303], ["H", 0.0, 0.8333, 0.3303], ["H", 1.0, 0.3333, 0.3303], ["Ga", 0.997, 0.5003, 0.0074], ["Ga", 0.1672, 0.8371, 0.998], ["Ga", 0.9955, 0.9966, 0.9987], ["Ga", 0.1663, 0.3313, 0.9981], ["Ga", 0.3252, 0.6597, 0.9962], ["Ga", 0.3317, 0.1658, 0.0046], ["Ga", 0.5014, 0.4952, 0.9985], ["Ga", 0.6587, 0.8274, 0.9994], ["Ga", 0.4974, 0.9996, 0.9994], ["Ga", 0.6655, 0.328, 0.0041], ["Ga", 0.8322, 0.6632, 0.9992], ["Ga", 0.8293, 0.1627, 0.0001], ["N", 0.1647, 0.6688, 0.0128], ["N", 0.332, 0.9971, 0.0141], ["N", 0.1597, 0.1642, 0.0135], ["N", 0.334, 0.4974, 0.0117], ["N", 0.4917, 0.8283, 0.0118], ["N", 0.5012, 0.3339, 0.0151], ["N", 0.6648, 0.6636, 0.0122], ["N", 0.8278, 0.9954, 0.0131], ["N", 0.6644, 0.1595, 0.0147], ["N", 0.8316, 0.4999, 0.0155], ["N", 0.9985, 0.831, 0.0123], ["N", 0.9994, 0.332, 0.0123], ["Ga", 0.1693, 0.6699, 0.0535], ["Ga", 0.3335, 0.9988, 0.0538], ["Ga", 0.1643, 0.166, 0.0535], ["Ga", 0.334, 0.5001, 0.0523], ["Ga", 0.4987, 0.8327, 0.0524], ["Ga", 0.5001, 0.3346, 0.0545], ["Ga", 0.6662, 0.6662, 0.0528], ["Ga", 0.8324, 0.9986, 0.0531], ["Ga", 0.6659, 0.1643, 0.0541], ["Ga", 0.8323, 0.501, 0.0551], ["Ga", 0.0002, 0.8333, 0.0526], ["Ga", 0.0002, 0.3312, 0.0538], ["N", 0.0, 0.5, 0.0668], ["N", 0.1667, 0.8333, 0.0668], ["N", 0.0, 0.0, 0.0668], ["N", 0.1667, 0.3333, 0.0668], ["N", 0.3333, 0.6667, 0.0668], ["N", 0.3333, 0.1667, 0.0668], ["N", 0.5, 0.5, 0.0668], ["N", 0.6667, 0.8333, 0.0668], ["N", 0.5, 0.0, 0.0668], ["N", 0.6667, 0.3333, 0.0668], ["N", 0.8333, 0.6667, 0.0668], ["N", 0.8333, 0.1667, 0.0668], ["Ga", 0.0, 0.5, 0.1072], ["Ga", 0.1667, 0.8333, 0.1072], ["Ga", 0.0, 0.0, 0.1072], ["Ga", 0.1667, 0.3333, 0.1072], ["Ga", 0.3333, 0.6667, 0.1072], ["Ga", 0.3333, 0.1667, 0.1072], ["Ga", 0.5, 0.5, 0.1072], ["Ga", 0.6667, 0.8333, 0.1072], ["Ga", 0.5, 0.0, 0.1072], ["Ga", 0.6667, 0.3333, 0.1072], ["Ga", 0.8333, 0.6667, 0.1072], ["Ga", 0.8333, 0.1667, 0.1072], ["N", 0.1667, 0.6667, 0.1204], ["N", 0.3333, 1.0, 0.1204], ["N", 0.1667, 0.1667, 0.1204], ["N", 0.3333, 0.5, 0.1204], ["N", 0.5, 0.8333, 0.1204], ["N", 0.5, 0.3333, 0.1204], ["N", 0.6667, 0.6667, 0.1204], ["N", 0.8333, 1.0, 0.1204], ["N", 0.6667, 0.1667, 0.1204], ["N", 0.8333, 0.5, 0.1204], ["N", 0.0, 0.8333, 0.1204], ["N", 1.0, 0.3333, 0.1204], ["Ga", 0.1667, 0.6667, 0.1608], ["Ga", 0.3333, 1.0, 0.1608], ["Ga", 0.1667, 0.1667, 0.1608], ["Ga", 0.3333, 0.5, 0.1608], ["Ga", 0.5, 0.8333, 0.1608], ["Ga", 0.5, 0.3333, 0.1608], ["Ga", 0.6667, 0.6667, 0.1608], ["Ga", 0.8333, 1.0, 0.1608], ["Ga", 0.6667, 0.1667, 0.1608], ["Ga", 0.8333, 0.5, 0.1608], ["Ga", 0.0, 0.8333, 0.1608], ["Ga", 1.0, 0.3333, 0.1608], ["N", 0.0, 0.5, 0.174], ["N", 0.1667, 0.8333, 0.174], ["N", 0.0, 0.0, 0.174], ["N", 0.1667, 0.3333, 0.174], ["N", 0.3333, 0.6667, 0.174], ["N", 0.3333, 0.1667, 0.174], ["N", 0.5, 0.5, 0.174], ["N", 0.6667, 0.8333, 0.174], ["N", 0.5, 0.0, 0.174], ["N", 0.6667, 0.3333, 0.174], ["N", 0.8333, 0.6667, 0.174], ["N", 0.8333, 0.1667, 0.174], ["Ga", 0.0, 0.5, 0.2144], ["Ga", 0.1667, 0.8333, 0.2144], ["Ga", 0.0, 0.0, 0.2144], ["Ga", 0.1667, 0.3333, 0.2144], ["Ga", 0.3333, 0.6667, 0.2144], ["Ga", 0.3333, 0.1667, 0.2144], ["Ga", 0.5, 0.5, 0.2144], ["Ga", 0.6667, 0.8333, 0.2144], ["Ga", 0.5, 0.0, 0.2144], ["Ga", 0.6667, 0.3333, 0.2144], ["Ga", 0.8333, 0.6667, 0.2144], ["Ga", 0.8333, 0.1667, 0.2144], ["N", 0.1667, 0.6667, 0.2276], ["N", 0.3333, 1.0, 0.2276], ["N", 0.1667, 0.1667, 0.2276], ["N", 0.3333, 0.5, 0.2276], ["N", 0.5, 0.8333, 0.2276], ["N", 0.5, 0.3333, 0.2276], ["N", 0.6667, 0.6667, 0.2276], ["N", 0.8333, 1.0, 0.2276], ["N", 0.6667, 0.1667, 0.2276], ["N", 0.8333, 0.5, 0.2276], ["N", 0.0, 0.8333, 0.2276], ["N", 1.0, 0.3333, 0.2276], ["H", 0.3333, 1.0, 0.2486], ["H", 0.1667, 0.1667, 0.2486], ["H", 0.3333, 0.5, 0.2486], ["H", 0.5, 0.8333, 0.2486], ["H", 0.6667, 0.6667, 0.2486], ["H", 0.6667, 0.1667, 0.2486], ["H", 0.8333, 0.5, 0.2486], ["H", 0.0, 0.8333, 0.2486], ["H", 1.0, 0.3333, 0.2486], ["O", 0.2831, 0.639, 0.9602], ["O", 0.6131, 0.7616, 0.8334], ["Sr", 0.1161, 0.7449, 0.7971], ["Hf", 0.8219, 0.8226, 0.6393], ["O", 0.4884, 0.4585, 0.8532], ["O", 0.3664, 0.6805, 0.776], ["Sr", 0.2003, 0.4349, 0.7757], ["Sr", 0.3287, 0.2879, 0.6955], ["Hf", 0.8139, 0.4181, 0.8025], ["Hf", 0.3621, 0.5184, 0.6332], ["Hf", 0.6801, 0.4602, 0.9399], ["O", 0.5284, 0.2447, 0.9265], ["Sr", 0.9986, 0.2898, 0.831], ["O", 0.3662, 0.1832, 0.6178], ["O", 0.2605, 0.5035, 0.8317], ["O", 0.338, 0.1775, 0.9677], ["O", 0.8424, 0.8933, 0.9082], ["O", 0.8548, 0.6147, 0.8012], ["O", 0.171, 0.3292, 0.9597], ["O", 0.7053, 0.3315, 0.9683], ["O", 0.3719, 0.4045, 0.9057], ["Hf", 0.6821, 0.1855, 0.9378], ["O", 0.229, 0.2375, 0.8559], ["O", 0.231, 0.2338, 0.7983], ["Hf", 0.6867, 0.0227, 0.6401], ["Hf", 0.7344, 0.5636, 0.692], ["Hf", 0.79, 0.8017, 0.7369], ["O", 0.6409, 0.8199, 0.9611], ["O", 0.9975, 0.1881, 0.7692], ["O", 0.5684, 0.0116, 0.7541], ["O", 0.508, 0.4967, 0.6162], ["O", 0.5462, 0.8611, 0.6657], ["O", 0.5094, 0.4624, 0.9601], ["Hf", 0.4296, 0.3527, 0.8185], ["Sr", 0.0882, 0.4831, 0.9283], ["Hf", 0.3974, 0.824, 0.7497], ["O", 0.1853, 0.3567, 0.6197], ["O", 0.8405, 0.9976, 0.6616], ["O", 0.1136, 0.8757, 0.8423], ["Sr", 0.5769, 0.1353, 0.7058], ["Sr", 0.0306, 0.111, 0.8874], ["Hf", 0.5356, 0.7195, 0.6918], ["O", 0.4536, 0.5103, 0.7935], ["O", 0.8125, 0.3705, 0.9208], ["O", 0.0136, 0.4739, 0.7943], ["O", 0.822, 0.1521, 0.962], ["O", 0.8314, 0.1669, 0.7223], ["O", 0.8329, 0.6731, 0.6162], ["Sr", 0.1224, 0.8336, 0.7061], ["Sr", 0.5336, 0.4286, 0.755], ["O", 0.5301, 0.0245, 0.6176], ["O", 0.1234, 0.6739, 0.6699], ["Sr", 0.6289, 0.6908, 0.8811], ["O", 0.6766, 0.6767, 0.6688], ["O", 0.588, 0.373, 0.7036], ["O", 0.9728, 0.0483, 0.8379], ["O", 0.1493, 0.8234, 0.6181], ["Sr", 0.2548, 0.7948, 0.8691], ["Sr", 0.9809, 0.7889, 0.928], ["O", 0.3693, 0.9629, 0.9052], ["Hf", 0.9151, 0.0764, 0.6992], ["O", 0.2357, 0.8442, 0.7508], ["O", 0.73, 0.5692, 0.9056], ["O", 0.3385, 0.0623, 0.6816], ["Sr", 0.5236, 0.0777, 0.8085], ["Sr", 0.8322, 0.8191, 0.8141], ["Hf", 0.2912, 0.4491, 0.8716], ["O", 0.9733, 0.9715, 0.6151], ["O", 0.5863, 0.3391, 0.7968], ["O", 0.8241, 0.6243, 0.9623], ["O", 0.6074, 0.6302, 0.7243], ["Sr", 0.869, 0.5007, 0.8791], ["Sr", 0.9834, 0.3402, 0.6505], ["Sr", 0.5862, 0.2814, 0.641], ["O", 0.3471, 0.6719, 0.6169], ["O", 0.3832, 0.6507, 0.8846], ["O", 0.8141, 0.5022, 0.663], ["Hf", 0.3188, 0.3099, 0.9416], ["O", 0.9633, 0.9778, 0.9617], ["O", 0.6785, 0.8502, 0.6164], ["O", 0.871, 0.6831, 0.7215], ["O", 0.9908, 0.9877, 0.7277], ["O", 0.7673, 0.8988, 0.7699], ["O", 0.2871, 0.2567, 0.7428], ["O", 0.9728, 0.8187, 0.6635], ["O", 0.3763, 0.8251, 0.8214], ["Hf", 0.3347, 0.0351, 0.9395], ["O", 0.3868, 0.5304, 0.6737], ["O", 0.7077, 0.1761, 0.6648], ["O", 0.9875, 0.5065, 0.617], ["O", 0.0835, 0.9579, 0.7893], ["O", 0.6864, 0.0312, 0.9171], ["Hf", 0.4297, 0.6771, 0.8164], ["O", 0.2287, 0.1217, 0.9186], ["Sr", 0.4443, 0.8034, 0.9287], ["Hf", 0.7998, 0.9683, 0.9415], ["Hf", 0.1571, 0.061, 0.8284], ["O", 0.3988, 0.7475, 0.7141], ["O", 0.0894, 0.2162, 0.6822], ["Hf", 0.1231, 0.1136, 0.7636], ["Sr", 0.1651, 0.0591, 0.6449], ["O", 0.7638, 0.2074, 0.789], ["O", 0.0739, 0.6591, 0.9017], ["O", 0.379, 0.1468, 0.8313], ["O", 0.8375, 0.173, 0.6158], ["O", 0.1866, 0.8696, 0.9604], ["O", 0.8135, 0.3566, 0.8394], ["Hf", 0.7854, 0.0927, 0.7612], ["Hf", 0.992, 0.6591, 0.6417], ["O", 0.7255, 0.8876, 0.7104], ["Sr", 0.3382, 0.8538, 0.6492], ["Sr", 0.4199, 0.2237, 0.8813], ["O", 0.091, 0.361, 0.8833], ["O", 0.499, 0.0243, 0.961]]}, "definitions": "The barrier for holes is the channel's valence edge less the insulator's, and that for electrons is the insulator's conduction edge less the channel's. By our own rule, the glass's valence edge passes over one filled level for every 20 anions, which in oxides usually puts it 0.2 to 0.7 eV under the highest, and with nitrogen can put it further. Its conduction edge passes over up to as many empty levels that are spread over fewer than ten atoms.", "run_times": ["r²SCAN and HSE06 on the channel's crystal (4 atoms): 11 s on 16 vCPUs (Intel Xeon).", "melt, quench and vibrations of the glass with PET-MAD, 6 runs (100 atoms): 870 to 2,480 s each on 4 vCPUs (AMD EPYC, Intel Xeon).", "r²SCAN relaxation of the glass in the DFT code, 6 runs (100 atoms): 321 to 1,198 s each on 16 vCPUs (AMD EPYC, Intel Xeon).", "levels of the glass in the DFT code, once with HSE06 and twice with dielectric-dependent PBE0, 6 runs (100 atoms): 383 to 1,085 s each on 16 vCPUs (AMD EPYC, Intel Xeon).", "melt and quench of the insulator on the channel with PET-MAD, 10 runs (282 atoms): 1,141 to 1,370 s each on 16 vCPUs (AMD EPYC).", "r²SCAN relaxation of the stack in the DFT code, 10 runs (372 atoms): 499 to 1,784 s each on 16 vCPUs (Intel Xeon)."]}